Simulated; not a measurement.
{"formula": "TiNb3S6", "space_group": "P6_322", "property": "pair of antisites", "of": {"defect": "Nb and Ti on each other's sites", "charge": 0}, "method": {"name": "r²SCAN supercell, relaxed in a fixed cell", "program": "dft", "known_error": "It wasn't checked against measurement; in our tests larger cells changed it by up to 0.52 eV, and may change it by more where the two atoms aren't neighbours or leave their sites."}, "notes": ["Two nearby atoms of unlike elements, from among Nb and Ti, were exchanged in a ferromagnetic supercell of 60 atoms that repeats every 10.0 Å, and all atoms were relaxed in the fixed cell.", "An element's sites are numbered in the order in which the structure lists them.", "The remaining notes are on the crystal's structure and ground state.", "r²SCAN can give a metal moments that are too large, or that the real one lacks, and can choose the wrong order."], "caution": "The crystal's structure or ground state is in some doubt; see the notes after the results.", "values": {"energy_to_exchange_two_nearby_atoms_eV": 0.94}, "structure": {"cell": {"a": 5.794, "c": 12.528}, "sites": [["Ti", "2c", "1/3", "2/3", 0.25], ["Nb", "2a", 0, 0, 0], ["Nb", "4f", "1/3", "2/3", 0.5021], ["S", "12i", 0.0024, 0.334, 0.1255]], "relaxed_in": "r²SCAN", "starting_structure": "a calculated one from the Materials Project"}, "ground_state": {"method": "r²SCAN", "program": "dft", "energy_above_hull_meV_per_atom": 0, "magnetic_order": "ferromagnetic", "kind_of_order_is_decided_in_this_method": false}, "notes_on_the_results": {"notes": ["The cheapest pair is Nb1–Ti (4.58 Å), whose exchange takes 0.94 eV.", "The mean distance to the atoms that were nearest to each site goes from 2.49 to 2.46 Å with Ti on Nb1's site (6 S) and from 2.48 to 2.50 Å with Nb on Ti's site (6 S).", "The exchanged atoms' moments: Ti +0.0 μB, against +0.8 on its own site; Nb +1.0 μB, against +0.0 on its own site. Each is counted in a sphere whose size follows the atom's shortest bond, so part of a change can come from that. It changes the crystal's net moment by +0.33 μB.", "A learned potential (PET-OMat) gave DFT its first guesses, and found no other low minimum by pushing the atoms around this pair, leaving aside any in which it goes back. Also relaxed: Nb2–Ti (3.16 Å), 0.01 eV higher.", "The remaining notes are on the crystal's structure and ground state.", "The magnetic order is undecided, since the lowest states are too close to rank with confidence.", "The ground state's bands, in r²SCAN, touch or overlap only slightly, and that functional can close a real gap."]}, "run_times": {"this_property": ["The learned potential PET-OMat, relaxations of a supercell with an antisite pair (60 atoms, 2 defect positions): 17 s on 16 vCPUs (Intel Xeon).", "r²SCAN relaxation in a fixed cell, 3 runs (60 atoms, 16 k-points, spin-polarised): from 2.5 min to 4.0 min (both of those: 4 steps) on 16 vCPUs (AMD EPYC), summing to 9.6 min.", "r²SCAN single point, 9 runs (spin-polarised): from 65 s (20 atoms, 432 k-points) to 25 min (60 atoms, 144 k-points) on 16 vCPUs, summing to 56 min.", "r²SCAN single point (20 atoms, 48 k-points, spin-polarised): 46 s on 4 vCPUs (AMD EPYC).", "Together these used 18 vCPU-hours.", "Its runs, timed or not, include those on the perfect crystal."]}}